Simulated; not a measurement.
{"title": "SiH₃(g) + Cl* → SiH₃Cl(g), at a surface Ge atom on Cl-covered Ge(110)", "sort": "abstraction by a radical", "process": "epitaxy on Ge from the vapour, or its doping, pretreatment or contamination", "equation": "SiH₃(g) + Cl* → SiH₃Cl(g)", "surface": "Cl-covered Ge(110): unreconstructed. Each dangling bond bears Cl. That layer is crowded, so taking an atom from it also relieves strain. The site is a surface Ge atom. In the equation, * marks a group on the surface.", "molecules": ["the silyl radical"], "series": [{"series": "abstraction by a radical, as the reaction changes (crystal: Ge; face: (110); cover of the other sites: Cl; at a surface Ge atom)", "what_changes": "the reaction", "here": "SiH₃(g) + Cl* → SiH₃Cl(g)"}, {"series": "abstraction by a radical, as the crystal changes (reaction: SiH₃(g) + Cl* → SiH₃Cl(g); face: (110); cover of the other sites: Cl)", "what_changes": "the crystal", "here": "Ge, at a surface Ge atom"}, {"series": "abstraction by a radical, as the face changes (reaction: SiH₃(g) + Cl* → SiH₃Cl(g); crystal: Ge; cover of the other sites: Cl; at a surface Ge atom)", "what_changes": "the face", "here": "(110)"}], "method": {"slab": "The slab has 5 atomic layers, and was built at the bulk's r²SCAN+rVV10 lattice constants. Its lowest layer is held, as is the underside's ending of H. The top's reconstruction and cover were chosen, and weren't tested against others. For this record DFT relaxed all but the 24 held atoms of the slab's 84 (Ge₆₀H₁₂Cl₁₂), in a periodic cell of 12.00 by 11.31 Å at 90° (1.36 nm²) that is 27.5 Å high.", "dft": "Plane-wave PAW DFT in our DFT code, with a cutoff of 510 eV (around which the plane waves fade out), a 2×2 mesh of k-points shifted from Γ by 0.5 and 0.5 of a step, Gaussian smearing of 0.02 eV and a dipole correction. Each gas is one molecule in a box, at the same cutoff. Structures were converged on r²SCAN+rVV10's own forces, to 0.03 eV/Å unless a doubt says otherwise, by our optimiser, in which a learned potential only chooses the next point. Each energy is then a single point with a search for lower electronic states, magnetic ones included. The values in HSE06-D3(BJ), rev-vdW-DF2 and RPBE are such single points on r²SCAN+rVV10's structures, and not those methods' own minima or saddles. RPBE has no dispersion term, so can put a state that dispersion binds, as it does a large adsorbed molecule, far too high. The values on a finer k-mesh are single points on the same structures.", "search": "Paths were searched with the potential PET-MAD (PET-MAD-S 1.6, learned from r²SCAN without spin), with D3(BJ) added. From 1 choice of reacting atoms it relaxed 112 poses with the bonds half made, tried to climb from 19 of them to saddles, and drove the bonds from 10 other starts, and found 12 paths, repeats included. 3 of the lowest paths were then tried in DFT. The record gives one that runs downhill from the gas if there is one, and otherwise the lowest, preferring those without side reactions. A lower path, or another reaction altogether, may exist. Any barrier between the gas and the path's start wasn't searched for in DFT.", "zero_point_terms": "They are harmonic, from the vibrations of 9 atoms at and around the reacting bonds, with all the others held. Each is for r²SCAN+rVV10's own states, and needn't suit a method whose value is between others.", "warnings": "The optimiser's points go through the program's interface for dynamics, which can warn of a trajectory's energy whenever the search jumps to an unrelated structure. A real change of electronic state at a given structure shows against its single point, and is then listed as a doubt."}, "known_errors": ["This sort of step missed our check against measurements. Against 3 measured activation energies for an H atom to take hydrogen from silicon or diamond, with zero-point terms added and the lowest of our mechanisms for each, r²SCAN+rVV10 was off by 0.15 eV on average (131% of their mean size), and too low in each. Most of that error is diamond's, as silicon has almost no barrier.", "In 94 random steps of this kind, a second search with two to four times the tries found a path more than 0.1 eV lower, or one with no barrier, in 6, where barriers averaged 1.0 eV. Six slower ones hadn't ended, and neither search can find a mechanism that wasn't among its routes.", "On our structures, mostly of non-metals, VASP's single points repeated 133 of r²SCAN+rVV10's barriers to 0.008 eV on average (1% of their mean size), and 159 reaction energies to 0.012 eV (1%). A finer k-mesh moved such values by under 0.01 eV on average (under 1%), and by 0.17 eV at most.", "Energies are electronic ones, extrapolated to no smearing, with no zero-point, thermal or entropy terms and no spin–orbit coupling. They hold for this slab and coverage, and the slab's size wasn't varied for this case."], "reacting_bonds": {"site_and_mechanism": "the radical bonds to the Cl atom", "bonds_to_form": ["Si85–Cl83"], "bonds_to_break": ["Ge8–Cl83"]}, "outcome": "No barrier was found along this path. DFT followed it downhill to the reacted state. It starts 0.16 eV below the reactants apart, with the gas's nearest atom 3.8 Å from one of the surface's. The path's largest rise is from the path's end to the products apart.", "values": [{"quantity": "barrier from the path's start to its end", "definition": "No saddle was found, in r²SCAN+rVV10. The other methods didn't test that.", "eV": {"r²SCAN+rVV10": 0.0}}, {"quantity": "largest rise", "definition": "Each method's own largest rise from one state to a later one, between the reactants and the products, among the states that it calculated. In r²SCAN+rVV10 it's from the path's end to the products apart.", "eV": {"r²SCAN+rVV10": 0.36, "HSE06-D3(BJ)": 0.41, "rev-vdW-DF2": 0.36, "RPBE": 0.0, "r²SCAN+rVV10 on a finer k-mesh": 0.36}, "agreement": "The slab's 3 methods with dispersion span 0.05 eV, or 14% of r²SCAN+rVV10's value.", "zero_point_term_to_add_eV": {"r²SCAN+rVV10": -0.02}}, {"quantity": "reaction energy", "definition": "The energy of the products apart less that of the reactants apart. It's negative where the step releases energy. The surface after was relaxed from this path's end, and may not be in its lowest form.", "eV": {"r²SCAN+rVV10": -1.53, "HSE06-D3(BJ)": -1.47, "rev-vdW-DF2": -1.77, "RPBE": -2.04, "r²SCAN+rVV10 on a finer k-mesh": -1.53}, "agreement": "The slab's 3 methods with dispersion agree on the sign, and span 0.30 eV, or 20% of r²SCAN+rVV10's value. RPBE, without dispersion, has the same sign as r²SCAN+rVV10.", "zero_point_term_to_add_eV": {"r²SCAN+rVV10": 0.09}}, {"quantity": "reaction energy before anything leaves", "definition": "The energy of the path's end less that of the reactants apart.", "eV": {"r²SCAN+rVV10": -1.89, "HSE06-D3(BJ)": -1.88, "rev-vdW-DF2": -2.13, "RPBE": -1.86, "r²SCAN+rVV10 on a finer k-mesh": -1.88}, "agreement": "The slab's 3 methods with dispersion agree on the sign, and span 0.25 eV, or 13% of r²SCAN+rVV10's value. RPBE, without dispersion, has the same sign as r²SCAN+rVV10.", "zero_point_term_to_add_eV": {"r²SCAN+rVV10": 0.12}}, {"quantity": "desorption energy of what leaves", "definition": "The energy of the products apart less that of the path's end. It includes the surface's relaxation afterwards, and no barrier to it was searched for.", "eV": {"r²SCAN+rVV10": 0.36, "HSE06-D3(BJ)": 0.41, "rev-vdW-DF2": 0.36, "RPBE": -0.18, "r²SCAN+rVV10 on a finer k-mesh": 0.36}, "agreement": "The slab's 3 methods with dispersion agree on the sign, and span 0.05 eV, or 14% of r²SCAN+rVV10's value. RPBE, without dispersion, has the opposite sign to r²SCAN+rVV10.", "zero_point_term_to_add_eV": {"r²SCAN+rVV10": -0.02}}], "states": {"about": "All of these are r²SCAN+rVV10's, unless a key names another method. An atom's number is its place in the cell, and a bonded neighbour is any atom within about 1.3 times the sum of the covalent radii, which at a saddle can be a mere contact. Energies count from the surface before the step, with any arriving gas far away. Stiff vibrations are the harmonic ones above 1300 cm⁻¹, of the atoms around the reacting bonds alone. Bader's charges are left out where their basins were doubtful, and on a slab with covalent bonds between like atoms, where their signs can mislead. Löwdin's are on another scale, and are too positive by the electrons that their orbitals miss, as their mean shows. Atoms' moments are Hirshfeld's. A slab's gap and edges are those of the whole thin slab at its k-points, surface states and underside included, so they aren't the material's own. Those points omit Γ, so they can overstate even the slab's gap, and serve only to compare states. Where a molecule has no bound empty level, its LUMO is a state of its box. The dipole is the whole cell's, and is positive where its positive end is on top.", "in_order": [{"state": "the surface before the step", "is": "a minimum", "lengths_Å": {"Ge8–Cl83": 2.14}, "bonded_neighbours_Å": {"Ge8": "Cl83 2.14, Ge5 2.41, Ge4 2.41, Ge20 2.43", "Cl83": "Ge8 2.14"}, "loewdin_charges_e": {"Ge8": 0.3, "Cl83": -0.18, "mean of all atoms": 0.03}, "gap_eV": {"r²SCAN+rVV10": 1.99, "HSE06-D3(BJ)": 2.4}, "band_edges_from_the_vacuum_eV": {"r²SCAN+rVV10": {"highest_filled": -6.7, "lowest_empty": -4.71}, "HSE06-D3(BJ)": {"highest_filled": -6.96, "lowest_empty": -4.56}}, "dipole_e_Å": -1.37}, {"state": "the arriving gas", "is": "a molecule of SiH₃", "stiff_vibrations_per_cm": [2203, 2240, 2241], "bonded_neighbours_Å": {"Si85": "H88 1.48, H86 1.48, H87 1.48"}, "loewdin_charges_e": {"Si85": 0.39, "mean of all atoms": 0.05}, "moments_muB": {"molecule": 1.0, "Si85": 0.86}, "homo_lumo_gap_eV": {"r²SCAN+rVV10": 2.72, "HSE06-D3(BJ)": 3.07}}, {"state": "the path's start", "is": "no minimum, but the point from which DFT's free relaxation began, as the potential's search placed it", "energy_eV": -0.16, "lengths_Å": {"Si85–Cl83": 3.84, "Ge8–Cl83": 2.14}}, {"state": "the path's end", "is": "a minimum", "energy_eV": -1.89, "lengths_Å": {"Si85–Cl83": 2.07, "Ge8–Cl83": 3.32}, "stiff_vibrations_per_cm": [2248, 2262, 2270], "bonded_neighbours_Å": {"Ge8": "Ge5 2.43, Ge4 2.43, Ge20 2.43", "Cl83": "Si85 2.07", "Si85": "H86 1.48, H88 1.48, H87 1.48, Cl83 2.07"}, "loewdin_charges_e": {"Ge8": 0.09, "Cl83": -0.24, "Si85": 0.78, "mean of all atoms": 0.03}, "moments_muB": {"cell": 1.0, "Ge8": 0.44}, "gap_eV": {"r²SCAN+rVV10": 0.72, "HSE06-D3(BJ)": 1.05}, "dipole_e_Å": -1.1}, {"state": "the surface after the step", "is": "a minimum", "bonded_neighbours_Å": {"Ge8": "Ge20 2.42, Ge5 2.43, Ge4 2.43"}, "loewdin_charges_e": {"Ge8": 0.09, "mean of all atoms": 0.03}, "moments_muB": {"cell": 1.0, "Ge8": 0.46}, "gap_eV": {"r²SCAN+rVV10": 0.72, "HSE06-D3(BJ)": 1.06}, "band_edges_from_the_vacuum_eV": {"r²SCAN+rVV10": {"highest_filled": -6.42, "lowest_empty": -5.7}, "HSE06-D3(BJ)": {"highest_filled": -6.65, "lowest_empty": -5.6}}, "dipole_e_Å": -1.32}, {"state": "the leaving gas", "is": "a molecule of SiH₃Cl", "lengths_Å": {"Si85–Cl83": 2.05}, "stiff_vibrations_per_cm": [2247, 2256, 2257], "bonded_neighbours_Å": {"Cl83": "Si85 2.05", "Si85": "H88 1.48, H86 1.48, H87 1.48, Cl83 2.05"}, "loewdin_charges_e": {"Cl83": -0.26, "Si85": 0.8, "mean of all atoms": 0.06}, "homo_lumo_gap_eV": {"r²SCAN+rVV10": 7.31, "HSE06-D3(BJ)": 7.87}}]}, "structures": {"about": "Positions in Å of the reacting groups and the atoms that hold them, with the vacuum along +z. The slab is periodic in its plane, so two bonded atoms may be printed a cell apart. The minima and saddles are r²SCAN+rVV10's.", "the path's start": "Ge4 2.00 4.32 15.23; Ge5 6.00 4.32 15.23; Ge8 4.00 5.65 15.08; Ge20 4.00 7.09 13.15; Cl83 4.00 6.85 16.86; Si85 4.44 6.51 20.65; H86 5.91 6.53 20.79; H87 3.81 7.59 21.45; H88 3.88 5.19 21.01", "the path's end": "Ge4 2.09 4.36 15.14; Ge5 5.91 4.36 15.11; Ge8 4.00 5.85 15.30; Ge20 4.00 7.04 13.18; Cl83 4.05 5.95 18.62; Si85 4.68 4.42 19.87; H86 6.15 4.33 19.79; H87 4.26 4.80 21.24; H88 4.04 3.17 19.45"}, "run_times": ["relaxations with the learned potential PET-MAD and D3(BJ) (84 atoms): 39 s on 8 vCPUs (AMD EPYC).", "search for the step's paths with the learned potential PET-MAD and D3(BJ) (88 atoms): 907 s on 16 vCPUs (Intel Xeon).", "r²SCAN+rVV10 relaxation in our DFT code, with the learned potential PET-MAD choosing the steps, 3 runs (83 to 88 atoms): 97 to 1,238 s each on 16 vCPUs (AMD EPYC, Intel Xeon).", "r²SCAN+rVV10 single point in our DFT code, with a search for lower electronic states, 5 runs (83 to 88 atoms): 143 to 372 s each on 16 vCPUs (AMD EPYC).", "r²SCAN+rVV10 relaxation of a molecule in our DFT code, with the learned potential PET-MAD choosing the steps, 2 runs (4 to 5 atoms): 36 to 41 s each on 8 vCPUs (AMD EPYC, Intel Xeon).", "r²SCAN+rVV10 single point of a molecule in our DFT code, with a search for lower electronic states, 4 runs (4 to 5 atoms): 18 to 76 s each on 8 vCPUs (AMD EPYC, Intel Xeon).", "r²SCAN+rVV10 search for saddles and their ends in our DFT code, with the learned potential PET-MAD choosing the steps (88 atoms): 8,877 s on 16 vCPUs (AMD EPYC).", "rev-vdW-DF2 single point of a molecule in our DFT code, with a search for lower electronic states, 2 runs (4 to 5 atoms): 13 to 43 s each on 8 vCPUs (AMD EPYC, Intel Xeon).", "RPBE single point of a molecule in our DFT code, with a search for lower electronic states, 2 runs (4 to 5 atoms): 8 to 18 s each on 8 vCPUs (AMD EPYC).", "HSE06-D3(BJ) single point of a molecule in our DFT code, with a search for lower electronic states, 2 runs (4 to 5 atoms): 10 to 33 s each on 8 vCPUs (AMD EPYC).", "rev-vdW-DF2 single point in our DFT code, with a search for lower electronic states (84 atoms): 103 s on 16 vCPUs (AMD EPYC).", "RPBE single point in our DFT code, with a search for lower electronic states (84 atoms): 72 s on 16 vCPUs (AMD EPYC).", "HSE06-D3(BJ) single point in our DFT code, with a search for lower electronic states (84 atoms): 20 s on one H200.", "r²SCAN+rVV10 single point in our DFT code, with a search for lower electronic states (84 atoms): 225 s on 32 vCPUs (AMD EPYC).", "rev-vdW-DF2 single points on 2 structures in our DFT code, with a search for lower electronic states (88 atoms): 273 s on 16 vCPUs (AMD EPYC).", "RPBE single points on 2 structures in our DFT code, with a search for lower electronic states (88 atoms): 302 s on 16 vCPUs (AMD EPYC).", "HSE06-D3(BJ) single points on 2 structures in our DFT code, with a search for lower electronic states (88 atoms): 49 s on one H100.", "r²SCAN+rVV10 single points on 2 structures in our DFT code, with a search for lower electronic states (88 atoms): 1,219 s on 60 vCPUs (Intel Xeon).", "r²SCAN+rVV10 force constants by finite differences in our DFT code, 3 runs (83 to 88 atoms): 500 to 1,769 s each on 16 vCPUs (AMD EPYC).", "r²SCAN+rVV10 force constants by finite differences in our DFT code, 2 runs (4 to 5 atoms): 97 to 109 s each on 8 vCPUs (AMD EPYC)."]}